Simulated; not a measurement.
{"material": "amorphous Sc₂O₃", "defect": "Nb in place of Sc", "method": "These results are calculated by density functional theory, in the hybrid HSE06 unless a key names another functional. The film is modelled by 6 periodic cells, with no surface, which were chosen from 11 for a low energy and a wide gap. First the learned potential PET-MAD-S 1.6 quenched them from the melt at about 300 K/ps, with springs to keep hot anions from pairing. r²SCAN then aged each by keeping whichever of over 100 local disturbances lowered it, and r²SCAN+rVV10 relaxed it to zero stress. Plain r²SCAN then relaxed its atoms once more. Each site is a random Sc atom of a cell. The film only relaxes about the defect, and isn't melted or annealed with it, so an impurity that was there during growth may be bonded otherwise. Our plane-wave PAW DFT code relaxed each charge at fixed volume and spin, first in r²SCAN (500 eV) from distorted starts and from the neighbouring charges' structures, and then in HSE06 (450 eV) from the best of those, at Γ. Spin–orbit coupling and zero-point motion are left out. Charged cells have Kumagai and Oba's correction, and vertical levels that of Gake et al., both in our own code, with the film's dielectric constants from perturbation theory in r²SCAN, at Γ in one to three of its cells.", "known_error": "In our tests, mostly on vacancies, H and main-group guests in oxides and nitrides, a site's thermodynamic level in HSE06 moved by 0.05 eV in VASP at the same structures (root mean square), by 0.2 in a cell four times as large, and by 0.2 with 60% more starts, which moved a mean of six sites by 0.1. Most hardly moved, and a few by 1 eV or more. Those starts moved HSE06's vertical levels by 0.4 eV, and formation energies in both HSE06 and r²SCAN by 0.2, apart from two sites in Si₃N₄. Where we compared them, HSE06's gaps of such cells lay from about 1.5 eV under measured ones (SiO₂ and AlN) to about 1 over (Nb₂O₅), so whether a level near an edge is in a real film's gap isn't settled.", "check_against_measurements": "In HSE06, eleven vertical levels in amorphous oxides were 0.9 eV from measured absorption, photoemission and detrapping energies (root mean square), which misses our bar of 0.6, though an absorption also has the attraction that these leave out. The error in a change was 1.2 eV, against 2.1 for predicting none. HSE06's thermodynamic levels in two silicate glasses failed against redox potentials in melts: under 80% of pairs were in order, and changes were worse than predicting none. A melt compensates each charge and these cells don't, and the errors follow the defect's charge, by about 1 eV for each unit.", "definitions": "A level is the Fermi level at which two relaxed charges are equal in energy, whatever barrier lies between them. A vertical level keeps the atoms of its first charge, and has no attraction between electron and hole. Each method's edges are its own highest filled and lowest empty levels of the same cell with nothing added. They can be tail states, and they and the film's own traps can lie on the miscoordinated atoms that a fast quench leaves. U is the level at which a charge gains an electron less that at which it loses one. It is given only at sites where every carrier is on or beside the defect, and the spin on the Nb changes in both steps with no bond between anions made or broken, so its mean needn't be the difference of the mean levels. A carrier counts as spread if under about half of it lies in a sphere of 15 atoms' volume. So small a cell can't hold a shallow, hydrogen-like state. A state with no unpaired electron is spin-restricted. Each method has its own state of each charge, which is the lowest that it found, except that one with a spread carrier has to be 0.7 eV lower to count, and one with a carrier trapped elsewhere 0.5 eV. Charges that weren't tried can be lower, as the film itself can trap further carriers. A bond is any contact within 0.45 Å of the covalent radii's sum that no third atom bridges at over 80°. Formation energies have the Fermi level at the method's own valence edge, and exchange atoms with bcc Nb and hcp Sc. They leave out what the glass itself gained, where undoing the defect shows a gain. If the Nb held all the change, its formal valence would be the charge plus 3. An atom's spin or share is that in its Voronoi cell.", "charges_tried": ["+2", "+1", "0", "−1"], "site": "4 of 6", "place_angstrom": [4.82, 6.47, 9.22], "bonds_of_the_Sc_that_was_there_in_r2scan": "O at 1.96, O at 2.05, O at 2.07, O at 2.08, O at 2.13, O at 2.30 Å", "the_host_cells_atoms_by_number_of_bonds_in_r2scan": {"O": {"3": 13, "4": 43, "5": 7}, "Sc": {"5": 8, "6": 32, "7": 2}}, "structure_before_relaxing_made_from_the_r2scan_host": {"lattice_angstrom": [[11.027, -0.122, -0.189], [-0.12, 10.62, 0.17], [-0.19, 0.171, 10.776]], "positions_angstrom": {"O1": [2.89, 3.08, 10.77], "O2": [1.71, 7.63, 6.31], "O3": [9.1, 9.19, 2.52], "O4": [2.95, 7.36, 9.34], "O5": [10.65, 0.15, 7.75], "O6": [8.34, 1.77, 1.38], "O7": [5.42, 10.42, 2.35], "O8": [5.38, 1.63, 0.07], "O9": [8.6, 3.64, 9.01], "O10": [4.48, 5.34, 0.27], "O11": [9.45, 4.36, 0.92], "O12": [4.14, 10.11, 10.25], "O13": [6.62, 3.95, 1.01], "O14": [6.63, 7.41, 5.62], "O15": [5.94, 8.07, 9.3], "O16": [0.76, 5.6, 4.47], "O17": [7.19, 2.51, 3.78], "O18": [2.58, 1.16, 2.16], "O19": [5.64, 10.41, 7.6], "O20": [5.43, 2.51, 8.28], "O21": [4.78, 2.36, 5.37], "O22": [0.58, 3.05, 1.67], "O23": [3.97, 7.84, 4.57], "O24": [7.42, 6.65, 0.58], "O25": [2.36, 10.09, 7.26], "O26": [10.72, 2.45, 6.21], "O27": [9.4, 1.03, 9.89], "O28": [2.3, 2.55, 6.88], "O29": [0.96, 5.65, 10.34], "O30": [1.84, 0.39, 9.85], "O31": [2.12, 5.39, 2.17], "O32": [0.4, 8.61, 9.09], "O33": [4.26, 7.55, 1.46], "O34": [9.73, 8.74, -0.01], "O35": [9.16, 7.34, 4.22], "O36": [3.1, 5.13, 5.84], "O37": [6.96, 10.06, 10.73], "O38": [10.52, 9.24, 5.62], "O39": [3.54, 4.68, 8.58], "O40": [1.35, 8.22, 3.77], "O41": [11.09, 0.06, 1.25], "O42": [9.83, 6.76, 6.66], "O43": [10.41, 6.72, 1.72], "O44": [6.25, 4.98, 9.05], "O45": [6.51, 7.95, 2.59], "O46": [0.88, 5.03, 7.56], "O47": [1.72, 0.42, 4.64], "O48": [4.54, 7.12, 7.3], "O49": [4.6, 2.7, 2.71], "O50": [0.0, 3.03, 9.31], "O51": [5.93, 4.58, 6.08], "O52": [9.88, 0.93, 3.95], "O53": [4.34, 10.42, 4.97], "O54": [9.8, 3.81, 3.63], "O55": [8.12, 8.81, 7.96], "O56": [1.45, 8.19, 0.75], "O57": [7.37, 5.39, 3.35], "O58": [1.94, 3.0, 3.96], "O59": [8.65, 4.44, 6.41], "O60": [4.61, 5.44, 3.57], "O61": [9.11, 6.43, 9.35], "O62": [7.87, 1.87, 6.7], "O63": [7.07, 10.08, 5.03], "Sc64": [2.46, 9.35, 9.08], "Sc65": [-0.14, 10.44, 10.15], "Sc66": [5.54, 8.98, 0.95], "Sc67": [8.99, 9.73, 4.45], "Sc68": [4.95, 6.31, 5.55], "Sc69": [5.68, 6.03, 1.89], "Sc70": [2.48, 6.34, 7.51], "Sc71": [3.37, 0.88, 0.34], "Sc72": [5.64, 3.76, 4.16], "Sc73": [2.7, 3.39, 2.0], "Sc74": [1.22, 3.93, 5.71], "Sc75": [6.25, 1.68, 1.88], "Sc76": [0.05, 4.94, 2.54], "Sc77": [2.6, 6.38, 3.9], "Sc78": [10.13, 2.63, 0.06], "Sc79": [8.93, -0.09, 0.85], "Sc80": [6.15, 0.87, 5.85], "Sc81": [5.58, 9.08, 4.0], "Sc82": [7.86, 8.22, 9.87], "Sc83": [9.63, 1.86, 7.99], "Sc84": [1.66, 4.04, 9.36], "Sc85": [8.2, 3.71, 2.39], "Sc86": [0.03, 7.37, 5.23], "Sc87": [7.08, 3.67, 7.59], "Sc88": [2.77, 6.6, 0.54], "Sc89": [10.04, 8.7, 7.46], "Sc90": [0.25, 8.77, 2.19], "Sc91": [6.23, 8.53, 7.34], "Sc92": [-0.27, 7.25, 10.59], "Sc93": [9.09, 2.5, 4.99], "Sc94": [2.58, 9.24, 5.36], "Sc95": [3.46, 1.41, 4.06], "Sc96": [4.05, 3.46, 6.97], "Sc97": [4.89, 3.71, 10.18], "Sc98": [5.78, 0.57, 9.27], "Sc99": [9.92, 5.15, 7.85], "Sc100": [8.43, 7.24, 2.36], "Sc101": [8.11, 6.07, 5.29], "Sc102": [7.8, 5.11, 10.37], "Sc103": [1.11, 0.87, 6.58], "Sc104": [0.62, 1.41, 3.02], "Nb105": [4.82, 6.47, 9.22]}}, "gap_in_hse06_ev": 5.51, "gap_in_r2scan_ev": 4.25, "levels": [{"charges": "+2/+1", "above_valence_edge_in_hse06_ev": 3.57, "below_conduction_edge_in_hse06_ev": 1.94, "above_valence_edge_in_r2scan_ev": 2.87}, {"charges": "+1/0", "above_valence_edge_in_hse06_ev": 4.43, "below_conduction_edge_in_hse06_ev": 1.09, "above_valence_edge_in_r2scan_ev": 3.66}, {"charges": "0/−1", "above_valence_edge_in_hse06_ev": 4.86, "below_conduction_edge_in_hse06_ev": 0.65, "above_valence_edge_in_r2scan_ev": 3.94}], "vertical_levels": [{"from_charge": "+2", "to_charge": "+1", "above_valence_edge_in_hse06_ev": 4.65, "below_conduction_edge_in_hse06_ev": 0.86}, {"from_charge": "+1", "to_charge": "+2", "above_valence_edge_in_hse06_ev": 2.45, "below_conduction_edge_in_hse06_ev": 3.06}, {"from_charge": "0", "to_charge": "+1", "above_valence_edge_in_hse06_ev": 3.26, "below_conduction_edge_in_hse06_ev": 2.26}, {"from_charge": "−1", "to_charge": "0", "above_valence_edge_in_hse06_ev": 3.87, "below_conduction_edge_in_hse06_ev": 1.65}], "u_by_charge_in_hse06_ev": {"+1": 0.86, "0": 0.44}, "states_in_hse06": [{"charge": "+2", "unpaired_electrons": 0, "lowest_of_the_charges_tried_at_fermi_levels": "below 3.57 eV", "formation_energy_in_r2scan_ev": -2.53, "correction_included_in_hse06_ev": 0.51, "bonds_of_the_added_Nb": "O at 1.86, O at 1.88, O at 1.95, O at 2.00, O at 2.03, O at 2.15 Å", "unpaired_electrons_tried_in_either_method": [0], "starts": {"HSE06": 1, "r²SCAN": 7}, "largest_force_ev_per_angstrom": 0.033, "relaxed_positions_of_atoms_that_moved_over_0.15_angstrom": {"O2": [1.49, 7.75, 6.47], "O4": [3.18, 7.48, 9.34], "O9": [8.62, 3.73, 8.83], "O10": [4.7, 5.62, 0.08], "O14": [6.49, 7.38, 5.55], "O15": [6.13, 7.86, 8.95], "O16": [0.94, 5.68, 4.32], "O22": [0.6, 3.05, 1.83], "O27": [9.26, 1.0, 9.84], "O28": [2.26, 2.71, 7.31], "O29": [1.13, 5.78, 9.97], "O31": [2.1, 5.36, 1.94], "O33": [4.06, 7.48, 1.74], "O35": [9.21, 6.99, 4.01], "O36": [3.06, 5.07, 6.05], "O37": [6.86, 9.88, 10.77], "O38": [10.4, 9.2, 5.42], "O40": [1.32, 8.35, 3.71], "O41": [10.99, 0.2, 1.18], "O48": [4.35, 6.98, 7.3], "O50": [0.03, 2.89, 9.49], "O52": [9.91, 1.1, 3.95], "O54": [9.71, 3.95, 3.62], "O55": [8.37, 8.92, 8.0], "O57": [7.14, 5.22, 3.34], "O59": [8.58, 4.46, 6.28], "O63": [7.08, 9.96, 5.25], "Sc66": [5.4, 8.97, 1.11], "Sc67": [8.97, 9.98, 4.42], "Sc68": [4.74, 6.23, 5.49], "Sc70": [2.28, 6.38, 7.6], "Sc74": [1.3, 4.1, 5.64], "Sc77": [2.71, 6.79, 3.32], "Sc78": [10.23, 2.44, 0.23], "Sc81": [5.58, 8.99, 4.13], "Sc84": [1.67, 3.88, 9.17], "Sc88": [2.81, 6.52, 0.37], "Sc89": [10.25, 8.71, 7.32], "Sc91": [6.67, 8.73, 7.09], "Sc93": [9.12, 2.66, 5.04], "Sc99": [9.85, 5.23, 7.72], "Sc100": [8.49, 7.33, 2.24], "Sc101": [7.99, 6.02, 5.15], "Sc103": [1.21, 1.07, 6.71], "Nb105": [4.9, 6.46, 9.01]}}, {"charge": "+1", "unpaired_electrons": 1, "carriers": "on or beside the defect", "lowest_of_the_charges_tried_at_fermi_levels": "above 3.57 eV and below 4.43 eV", "formation_energy_in_r2scan_ev": 0.34, "correction_included_in_hse06_ev": 0.17, "bonds_of_the_added_Nb": "O at 1.88, O at 1.97, O at 2.04, O at 2.07, O at 2.10, O at 2.22 Å", "atoms_with_most_spin": [{"atom": "Nb105", "spin": 0.69}], "unpaired_electrons_tried_in_either_method": [1], "starts": {"HSE06": 1, "r²SCAN": 9}, "largest_force_ev_per_angstrom": 0.035, "relaxed_positions_of_atoms_that_moved_over_0.15_angstrom": {"O2": [1.43, 7.78, 6.47], "O4": [3.08, 7.44, 9.32], "O9": [8.65, 3.72, 8.82], "O10": [4.65, 5.5, 0.13], "O11": [9.46, 4.21, 0.88], "O14": [6.51, 7.4, 5.51], "O15": [6.28, 7.77, 8.77], "O16": [0.93, 5.68, 4.32], "O19": [5.79, 10.4, 7.65], "O22": [0.59, 3.04, 1.83], "O27": [9.24, 0.98, 9.82], "O28": [2.26, 2.72, 7.27], "O29": [1.07, 5.71, 10.05], "O31": [2.1, 5.34, 1.96], "O33": [4.05, 7.47, 1.72], "O35": [9.2, 6.98, 3.99], "O36": [3.06, 5.08, 6.03], "O37": [6.85, 9.85, 10.73], "O38": [10.38, 9.21, 5.38], "O40": [1.32, 8.34, 3.7], "O41": [10.98, 0.2, 1.18], "O42": [9.72, 6.82, 6.53], "O48": [4.27, 7.11, 7.27], "O50": [0.05, 2.84, 9.49], "O52": [9.91, 1.12, 3.94], "O54": [9.71, 3.96, 3.62], "O55": [8.45, 8.97, 7.98], "O57": [7.14, 5.21, 3.32], "O59": [8.57, 4.46, 6.27], "O63": [7.08, 10.0, 5.21], "Sc66": [5.4, 8.94, 1.07], "Sc67": [8.96, 10.01, 4.38], "Sc68": [4.75, 6.28, 5.55], "Sc70": [2.31, 6.4, 7.57], "Sc74": [1.31, 4.1, 5.65], "Sc77": [2.72, 6.78, 3.32], "Sc78": [10.24, 2.42, 0.22], "Sc84": [1.66, 3.9, 9.18], "Sc86": [-0.01, 7.35, 5.05], "Sc88": [2.81, 6.48, 0.36], "Sc89": [10.3, 8.71, 7.28], "Sc91": [6.75, 8.75, 7.05], "Sc93": [9.11, 2.67, 5.05], "Sc99": [9.84, 5.24, 7.71], "Sc100": [8.47, 7.32, 2.22], "Sc101": [7.99, 6.02, 5.13], "Sc103": [1.22, 1.08, 6.69], "Nb105": [4.91, 6.51, 9.03]}}, {"charge": "0", "unpaired_electrons": 2, "carriers": "on or beside the defect", "lowest_of_the_charges_tried_at_fermi_levels": "above 4.43 eV and below 4.86 eV", "formation_energy_in_r2scan_ev": 4.0, "bonds_of_the_added_Nb": "O at 1.95, O at 2.07, O at 2.10, O at 2.13, O at 2.19, O at 2.19 Å", "atoms_with_most_spin": [{"atom": "Nb105", "spin": 1.31}], "other_minima": [{"uncorrected_energy_over_this_in_hse06_ev": 0.1, "unpaired_electrons": 0}], "unpaired_electrons_tried_in_either_method": [0, 2], "starts": {"HSE06": 2, "r²SCAN": 14}, "largest_force_ev_per_angstrom": 0.044, "relaxed_positions_of_atoms_that_moved_over_0.15_angstrom": {"O2": [1.57, 7.74, 6.4], "O9": [8.67, 3.71, 8.84], "O11": [9.48, 4.2, 0.89], "O15": [6.07, 7.93, 9.09], "O16": [0.96, 5.67, 4.35], "O22": [0.6, 3.04, 1.84], "O27": [9.25, 0.99, 9.84], "O28": [2.28, 2.68, 7.17], "O29": [1.01, 5.66, 10.16], "O31": [2.1, 5.35, 2.0], "O33": [4.04, 7.48, 1.71], "O35": [9.26, 6.95, 3.99], "O36": [3.15, 5.1, 6.05], "O37": [6.85, 9.92, 10.76], "O38": [10.37, 9.19, 5.44], "O40": [1.33, 8.34, 3.68], "O41": [10.99, 0.18, 1.19], "O48": [4.46, 7.37, 7.18], "O50": [0.06, 2.83, 9.48], "O52": [9.94, 1.11, 3.98], "O54": [9.73, 3.95, 3.63], "O57": [7.18, 5.24, 3.33], "Sc66": [5.39, 8.94, 1.04], "Sc67": [8.97, 10.0, 4.4], "Sc74": [1.35, 4.08, 5.68], "Sc77": [2.74, 6.75, 3.37], "Sc78": [10.25, 2.43, 0.22], "Sc84": [1.66, 3.94, 9.22], "Sc88": [2.79, 6.48, 0.39], "Sc91": [6.35, 8.58, 7.2], "Sc93": [9.13, 2.67, 5.06], "Sc103": [1.19, 1.03, 6.69], "Nb105": [4.81, 6.44, 9.07]}}, {"charge": "−1", "unpaired_electrons": 1, "carriers": "on or beside the defect", "lowest_of_the_charges_tried_at_fermi_levels": "above 4.86 eV", "formation_energy_in_r2scan_ev": 7.94, "correction_included_in_hse06_ev": -0.01, "bonds_of_the_added_Nb": "O at 1.95, O at 2.12, O at 2.12, O at 2.20, O at 2.23, O at 2.24, Sc at 3.73 Å", "atoms_with_most_spin": [{"atom": "Nb105", "spin": 1.0}, {"atom": "Sc66", "spin": -0.16, "from_the_added_atom_angstrom": 3.7, "bonds": "O at 2.09, O at 2.09, O at 2.09, O at 2.12, O at 2.17, Nb at 3.73 Å"}], "other_minima": [{"uncorrected_energy_over_this_in_hse06_ev": 0.18, "unpaired_electrons": 1}, {"uncorrected_energy_over_this_in_hse06_ev": 0.19, "unpaired_electrons": 3, "carriers": "some trapped elsewhere in the film"}], "unpaired_electrons_tried_in_either_method": [1, 3], "starts": {"HSE06": 3, "r²SCAN": 14}, "largest_force_ev_per_angstrom": 0.02, "relaxed_positions_of_atoms_that_moved_over_0.15_angstrom": {"O2": [1.58, 7.76, 6.46], "O6": [8.27, 1.64, 1.41], "O9": [8.69, 3.69, 8.79], "O11": [9.49, 4.15, 0.86], "O14": [6.62, 7.39, 5.41], "O15": [6.61, 7.25, 8.55], "O16": [0.95, 5.65, 4.4], "O19": [5.7, 10.21, 7.72], "O20": [5.55, 2.25, 8.0], "O22": [0.61, 3.03, 1.88], "O24": [7.65, 6.49, 0.61], "O25": [2.42, 10.2, 7.36], "O27": [9.27, 0.97, 9.84], "O28": [2.31, 2.7, 7.2], "O29": [1.05, 5.69, 10.19], "O33": [3.95, 7.52, 1.81], "O35": [9.32, 6.96, 4.02], "O36": [3.16, 5.1, 6.05], "O37": [6.82, 9.85, 10.7], "O38": [10.36, 9.2, 5.45], "O41": [10.97, 0.18, 1.21], "O44": [6.23, 4.7, 9.13], "O47": [1.79, 0.44, 4.78], "O48": [4.45, 7.3, 7.25], "O50": [0.07, 2.85, 9.51], "O52": [9.94, 1.11, 3.98], "O54": [9.73, 3.96, 3.64], "O55": [8.34, 9.03, 8.04], "O57": [7.24, 5.3, 3.3], "O58": [2.03, 2.94, 4.07], "O63": [7.06, 10.03, 5.25], "Sc66": [5.31, 8.89, 1.02], "Sc67": [8.95, 10.01, 4.43], "Sc74": [1.37, 4.09, 5.7], "Sc77": [2.79, 6.76, 3.4], "Sc78": [10.27, 2.37, 0.26], "Sc79": [8.81, -0.19, 0.79], "Sc80": [6.05, 0.91, 6.1], "Sc89": [10.15, 8.72, 7.35], "Sc91": [6.64, 8.58, 7.08], "Sc93": [9.14, 2.66, 5.06], "Sc94": [2.62, 9.28, 5.53], "Sc97": [4.87, 3.75, 10.36], "Sc101": [8.09, 6.0, 5.13], "Sc102": [7.9, 5.0, 10.29], "Sc103": [1.24, 1.06, 6.71]}}]}